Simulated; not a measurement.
{"material": "amorphous Ta₅₆Nb₃₀Ge₁₄ oxide", "nominal_atomic_percent": {"Ge": 4.08, "Nb": 8.75, "O": 70.85, "Ta": 16.33}, "how_its_cells_were_made": "The learned potential PET-MAD-S 1.6 cooled 6 melts of about 101 atoms (starting temperature 4100 to 4500 K) at 90 to 98 K/ps, with its pressure corrected to DFT's, to 45% of their starting temperature, and then to 300 K in a few ps. VASP, in r²SCAN+rVV10 without spin, then relaxed each glass's atoms and volume at 0 K. Springs kept the hot anions from pairing. So fast a quench leaves more disorder than a real glass has, and the composition may really crystallise or unmix.", "cell": "Number 1 of 6. One cell's values scatter about the glass's.", "atoms_in_the_cell": {"Ge": 4, "Nb": 9, "O": 73, "Ta": 17}, "structure": {"method": "A learned potential's quench, last relaxed in r²SCAN+rVV10 by our DFT code.", "cubic_cell_side_angstrom": 11.306, "positions_angstrom": {"Ge": [[0.81, 3.54, 0.42], [4.58, 0.49, 5.93], [3.84, 2.75, 2.14], [3.42, 9.79, 1.91]], "Nb": [[7.28, 6.31, 9.78], [3.02, 5.41, 3.88], [6.16, 10.65, 10.67], [6.06, 6.86, 5.38], [6.27, 4.56, 1.14], [10.85, 6.19, 3.0], [2.65, 7.57, 6.85], [10.36, 7.48, 6.6], [1.06, 10.47, 4.53]], "O": [[10.26, 2.6, 4.16], [9.34, 8.1, 8.08], [4.63, 0.55, 10.51], [9.25, 2.76, 9.96], [0.36, 2.82, 1.91], [2.72, 6.65, 2.59], [2.94, 1.91, 0.95], [7.08, 4.31, 2.74], [4.45, 4.3, 1.57], [0.31, 6.81, 1.35], [2.83, 3.41, 3.42], [10.55, 9.32, 10.77], [0.79, 4.96, 3.6], [1.28, 0.93, 3.7], [8.94, 6.85, 10.75], [2.46, 9.77, 3.36], [3.88, 4.01, 7.29], [7.78, 10.18, 3.31], [4.79, 9.29, 10.45], [0.24, 9.91, 8.16], [8.98, 2.59, 1.57], [10.14, 3.68, 7.47], [5.63, 5.24, 9.33], [7.15, 0.99, 9.89], [11.15, 4.39, 10.53], [3.34, 5.87, 10.65], [1.4, 3.62, 8.28], [9.74, 0.44, 11.08], [0.7, 7.03, 7.22], [5.43, 1.14, 7.34], [1.54, 9.13, 5.92], [8.19, 5.13, 8.72], [10.7, 10.01, 3.96], [8.16, 3.87, 5.13], [3.6, 10.52, 6.55], [3.55, 1.82, 5.56], [6.99, 0.44, 0.96], [10.51, 7.41, 4.47], [1.33, 3.27, 5.55], [9.11, 9.02, 5.87], [11.06, 1.22, 8.71], [9.47, 5.93, 6.4], [8.92, 10.73, 8.61], [4.84, 5.78, 4.23], [3.1, 6.31, 8.11], [6.96, 7.83, 8.91], [7.49, 7.51, 4.2], [6.6, 8.43, 6.41], [2.78, 8.96, 8.36], [6.49, 10.28, 8.77], [5.13, 1.75, 2.64], [2.61, 10.59, 0.55], [7.74, 2.59, 7.49], [5.52, 11.21, 4.6], [6.72, 5.61, 6.47], [6.87, 3.27, 0.05], [3.33, 8.27, 0.94], [7.63, 9.37, 11.28], [1.09, 2.19, 10.58], [5.09, 10.26, 1.99], [2.36, 6.16, 5.38], [4.32, 7.62, 6.03], [7.61, 10.96, 6.58], [1.62, 7.85, 10.56], [9.52, 5.02, 2.8], [3.64, 3.07, 9.88], [1.93, 4.71, 0.98], [7.59, 1.57, 3.58], [2.02, 10.92, 9.67], [1.02, 0.28, 6.15], [9.42, 8.09, 2.19], [6.58, 6.22, 0.34], [2.63, 1.25, 8.14]], "Ta": [[8.42, 4.32, 6.94], [7.79, 9.2, 7.57], [6.35, 0.26, 2.91], [10.52, 10.85, 9.46], [0.77, 2.72, 3.77], [2.88, 9.25, 10.38], [8.42, 1.77, 11.29], [2.14, 6.62, 0.68], [2.54, 2.81, 6.92], [11.0, 3.11, 9.05], [7.17, 0.86, 7.91], [8.88, 8.85, 3.95], [2.94, 1.38, 10.4], [8.58, 3.16, 3.4], [1.95, 10.71, 7.58], [3.87, 4.86, 9.13], [9.19, 8.44, 0.32]]}}, "density": {"method": "The volume that VASP's r²SCAN+rVV10 gave after the learned potential's quench.", "known_error": "It was 4% from the measured density (root mean square) in 45 oxide glasses and dense films.", "g_per_cm3": 6.17}, "thermal_conductivity": {"method": "Calculated by the harmonic theory of Allen and Feldman, in r²SCAN+rVV10 without spin, by our plane-wave PAW DFT code. That relaxed the cell's atoms again at its volume, to 0.003 eV/Å, and found its force constants by perturbation theory, at 500 eV and Γ. They were interpolated to 4×4×4 wavevectors, with the long-ranged forces of the Born charges. A mode's diffusivity sums its couplings to the others by the heat flux, and we gave that sum's delta function a Gaussian's standard deviation of 1.1 meV, which is four spacings of the lower half of the modes. The modes have Bose–Einstein statistics, and the structure is frozen at every temperature. Anharmonicity, the long free paths of sound waves, any electrons' heat and a film's interfaces are left out.", "known_error": "It usually reads low, and it failed its check on films. For about 55 bulk oxide glasses at room temperature, it gave a median 0.8 of the measured value, and 0.65 to 1.1 for eight in ten. About a quarter of those were measured as diffusivities, which we multiplied by our own heat capacities. For 19 oxide and nitride films the median was 0.8 too, but that range was 0.5 to 1.6, and it predicted the changes between one laboratory's films no better than assuming none. In–Zn and In–Ga–Zn oxides read 0.45 to 0.75, and no oxide of Hf or Zr could be checked. Other temperatures are nearly unchecked, and the cold values can be much lower still, as Si₃N₄'s was at 100 K.", "cautions": ["Some of these results are doubtful; see the notes after them."], "at_300_k_w_per_m_k": 0.762, "along_x_y_and_z_at_300_k_w_per_m_k": [0.765, 0.757, 0.763], "by_temperature_w_per_m_k": {"100 K": 0.412, "150 K": 0.549, "200 K": 0.644, "250 K": 0.712, "300 K": 0.762, "400 K": 0.827, "500 K": 0.866, "600 K": 0.89}, "notes_on_the_results": {"cautions": ["In this cell, some interpolated modes away from Γ are imaginary, and are left out."]}}, "dielectric_response": {"method": "Perturbation theory in r²SCAN+rVV10 by our DFT code, on a shifted 2×2×2 mesh, with the ions' part from the harmonic modes at Γ. One soft mode can dominate that part in a cell.", "known_error": "These weren't themselves checked against measurements. In 356 oxide cells both constants were a median 2% above those of a method in VASP, whose static constant erred by about 25% against measured oxides. That one was 1.6 to 1.8 times too high for five of nine films with much La or Zr, and only 0.4 to 0.6 of the four highest measured constants, those of Nb₂O₅, SrTa₂O₆, LaLuO₃ and a bismuth borate.", "electronic_dielectric_constant": 4.31, "static_dielectric_constant": 22.2, "mean_born_charges_e": {"Ge": 3.88, "Nb": 6.0, "O": -2.49, "Ta": 6.6}}, "run_times": ["r²SCAN+rVV10 relaxation, perturbation theory with a field and Allen–Feldman sums in our DFT code (103 atoms): 688 s on 16 vCPUs (AMD EPYC)."]}